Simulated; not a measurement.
{"formula": "Ba2GaGeN", "space_group": "P2_1/m", "property": "point defect", "of": {"defect": "Ge on Ga's site"}, "method": {"name": "HSE06 supercell at one k-point, with the atoms held where r²SCAN+rVV10 left them after a search in PBEsol, and corrected for its size", "program": "VASP 6.6.1, with our DFT code for the band gap and the permittivities, and pydefect 0.10.1 for the correction", "known_error": "This sort of defect wasn't checked systematically, but donors' levels deeper than 0.1 eV were 0.3 eV from measured ones on average, and anion vacancies' 0.5 eV; those tests had no host whose gap r²SCAN closes."}, "notes": ["Charges from +1 to −1 were calculated, in a supercell of 50 atoms whose images lie 10.6 Å apart. There, at one mean-value k-point, away from Γ, VASP relaxed nine defect structures with PBEsol, and then, with r²SCAN+rVV10, the best at each charge that the defect held. A relaxation stops, often at its first step in the second functional, once it is predicted to gain under 4 meV more in the first or 8 meV in the second, and that gain is counted. One that runs out of steps may have up to 50 meV left. The size correction (after Kumagai and Oba) uses a static permittivity of 16 to 39 by axis, from our DFT code's perturbation theory with r²SCAN. That functional gives this crystal a direct gap of only 0.51 eV, so the permittivity is a rough one, from a coarse k-mesh that avoids the points of high symmetry.", "Only the nearest neighbours are listed, so longer bonds may be left out.", "A shallow level's depth isn't the hybrid's own, since the model takes its mass and permittivity from the study in r²SCAN."], "caution": "Some of these results are doubtful; see the notes after them.", "structure": {"cell": {"a": 7.246, "b": 4.184, "c": 9.265, "beta": 108.86}, "sites": [["Ba", "2e", 0.1887, 0.25, 0.3819], ["Ba", "2e", 0.2033, 0.25, 0.9609], ["Ga", "2e", 0.5398, 0.25, 0.754], ["Ge", "2e", 0.6575, 0.25, 0.297], ["N", "2e", 0.8146, 0.25, 0.8281]], "relaxed_in": "r²SCAN+rVV10", "starting_structure": "a measured one from the Crystallography Open Database"}, "values": {"host_band_gap_eV": 0.38, "stable_charges": [1, 0], "transition_levels": [{"charges": "+1/0", "above_valence_band_eV": 0.38, "below_conduction_band_eV": 0.0, "kind": "shallow donor"}]}, "ground_state": {"method": "r²SCAN+rVV10", "program": "our DFT code", "energy_above_hull_meV_per_atom": 0, "magnetic_order": "none"}, "notes_on_the_results": {"notes": ["VASP then ran HSE06 on two of the defect's structures and on the perfect cell, with the atoms held. Those are the states that were stable in r²SCAN or might become so, and the hybrid hasn't tested any other charge. The valence-band top is the perfect cell's highest level, moved by r²SCAN's step from its k-point to the true top, and the gap of 0.4 eV is HSE06's by our DFT code.", "As the Fermi level rises through the gap, the defect's charge goes from +1 to 0. (+1/0) is shallow: no deeper state of its electron was found, and a hydrogen-like model with a calculated band mass of 0.46 free-electron masses binds it by under 0.01 eV. No negative state was found to be stable in the gap.", "Counting from the valence-band top, the study from r²SCAN+rVV10's energies, in the same gap, has (+1/0) shallow, under 0.01 eV from the conduction-band bottom by a hydrogen-like model.", "At a charge of +1, it has 1 N at 1.83 Å and 2 Ge at 2.46 Å, where Ga had 1 N at 1.89 Å and 2 Ge at 2.49 Å.", "At a charge of −1 the extra electrons spread widely from each of the search's usual starting structures that settled in PBEsol, whose conduction band lies too low. So three distorted starting structures were relaxed again at a k-point where that band lies 0.33 eV higher. None gave a settled structure with those electrons localised in the gap. A DX centre isn't ruled out.", "In r²SCAN+rVV10 the crystal's bands meet or nearly do, so its step to the valence-band top is rough.", "The remaining notes are on the crystal's structure and ground state.", "In r²SCAN+rVV10, a gap as narrow as this crystal's is often half the real one, or less."]}, "run_times": {"this_property": ["Our DFT code, r²SCAN single point, 2 runs (10 atoms): 8 s (36 k-points) and 14 s (144 k-points) on 4 vCPUs (AMD EPYC).", "Our DFT code, r²SCAN single point with band energies (10 atoms, 96 k-points, bands at 160 k-points): 14 s on 16 vCPUs (AMD EPYC).", "Our DFT code, r²SCAN single point with band energies, 2 runs (10 atoms, 96 k-points): 13 s (bands at 15 k-points) and 14 s (bands at 22 k-points) on 4 vCPUs (AMD EPYC).", "Our DFT code, HSE06 single point with band energies, 4 runs (10 atoms, 70 k-points): from 3.0 min (bands at 2 k-points) to 6.0 min (bands at 14 k-points) on 16 vCPUs (AMD EPYC), summing to 18 min.", "Our DFT code, r²SCAN single point with band energies (10 atoms, 72 k-points, bands at 4 k-points): 13 s on 4 vCPUs (AMD EPYC).", "Our DFT code, r²SCAN DFPT permittivity and Born charges with their ground state (10 atoms, 36 k-points): 2.1 min on 16 vCPUs (AMD EPYC).", "Our DFT code, r²SCAN DFPT Γ-point phonons with their ground state (10 atoms, 36 k-points): 7.4 min on 16 vCPUs (AMD EPYC).", "pydefect, finite-size charge corrections, 9 runs: 2 to 4 s each on 4 vCPUs (AMD EPYC), summing to 21 s.", "Its runs, timed or not, include those on the perfect crystal, and the semilocal search for the defect's structures."]}}